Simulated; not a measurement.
{"formula": "HfIrCu4", "space_group": "F-43m", "property": "Mössbauer parameters", "of": {"nucleus": "193Ir"}, "method": {"name": "r²SCAN", "program": "dft", "known_error": "In our tests its isomer shifts missed 7 measured ones by 0.12 mm/s on average, of a range of 2.5, but none was in an alloy."}, "notes": ["The parameters are for atoms at rest. They are calculated with harder PAW data than usual. Velocities are for the γ ray of 73 keV.", "The isomer shift is against Ir metal, from the density at the nucleus by a straight line that is fitted to the measured shifts of 7 sites. So few sites make the known error itself unsure, and five of them are complex ions, which we calculated in salts of our own choice.", "The values leave out spin–orbit coupling."], "values": {"sites": {"Ir": {"isomer_shift_mm_per_s": -0.28, "quadrupole_splitting_mm_per_s": 0}}}, "structure": {"cell": {"a": 6.792}, "sites": [["Hf", "4a", 0, 0, 0], ["Ir", "4c", 0.25, 0.25, 0.25], ["Cu", "16e", 0.6245, 0.6245, 0.6245]], "relaxed_in": "r²SCAN", "starting_structure": "a calculated one from the Alexandria database"}, "ground_state": {"method": "r²SCAN", "program": "dft", "energy_above_hull_meV_per_atom": 53, "magnetic_order": "none"}, "notes_on_the_results": {"notes": ["By Löwdin's projections, Ir's d orbitals hold 8.21 electrons. These counts move charge from anions to cations, so they compare only between sites with like neighbours, and to about 0.03 electron."]}, "run_times": {"this_property": ["r²SCAN single point with electric field gradients, 2 runs (6 atoms, 800 eV cutoff): 46 s (13×13×13 k-mesh) and 81 s (17×17×17 k-mesh) on 4 vCPUs (AMD EPYC).", "r²SCAN single point (6 atoms, 10×10×10 k-mesh): 13 s on 4 vCPUs (AMD EPYC).", "Together these used 9.3 vCPU-minutes."]}}